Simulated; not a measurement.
{"what": "Decomposition of N2H4 in the gas", "formula": "H4N2", "about": "The first step by which one uncharged molecule falls into two, in the gas, which competes with atomic layer deposition. Routes of several steps, chains of radicals, reactions between molecules and those on surfaces weren't searched, and any of them can be far faster. The molecule is a precursor, a co-reactant or a possible by-product of a cycle that deposits a conductor, and may never have been made. Formulas show which atoms are joined, and no multiple bonds.", "method": {"program": "The DFT code, in Gaussian basis sets, with all electrons and scalar relativity (X2C), but for the values that are marked as in plane waves.", "search": "The learned potential OrbMol-v2 searched each species' shapes, conformers and spins. It also ranked the breaking of every bond outside a ring, and the usual eliminations, in which an atom or group moves through a ring of up to six to another that then leaves. It sought the saddles of up to six with low products. DFT followed the loss of each ligand from a metal, and what the potential found likeliest of the rest. Retro-ene steps, those that break two bonds of a ring, and most within one alkyl group weren't searched.", "structures": "The lowest few forms of each low spin, and the saddles, were relaxed in PBE0-D3(BJ), which also gave the harmonic vibrations. That used x2c-TZVPPall on C and H, and the energies' basis on other atoms.", "energies": "Single points on those structures, each with a search for lower electronic states, in x2c-TZVPPall (quadruple zeta from K on) with added diffuse functions, and with no counterpoise correction. Open shells are unrestricted, and so is a singlet where that lowers it. Each species has the spin that is lowest in ωB97M-V, which is the main method, and a saddle has the molecule's. ωB97M(2) is a double hybrid, which can fail badly for a partly filled d shell.", "CCSD(T)": "On restricted Hartree–Fock orbitals, in x2c-TZVPPall, plus MP2's change on going to x2c-QZVPPall with added diffuse functions. Hf to Hg instead have cc-pwCVTZ-PP and cc-pwCVQZ-PP, with core potentials. The valence is correlated, with any shells just under it. It isn't extrapolated to a complete basis.", "plane_waves": "Four functionals that are used on metals' surfaces are shown for comparison, and enter no rate. They are PAW single points on the same structures and spins, with 10 Å or more between periodic images, and cutoffs centred on 510 or 570 eV. RPBE has no dispersion, and optB88-vdW is close kin to rev-vdW-DF2, so their agreement shows little.", "thermal_terms": "An ideal gas of rigid rotors with unscaled harmonic vibrations, in one conformer. The entropy of modes under about 100 cm⁻¹ is damped by Grimme's formula. All the methods share these terms, and the spin–orbit shift.", "charges_and_bond_orders": "Intrinsic charges come from the DFT code's own form of intrinsic atomic orbitals, and bond orders are Wiberg–Mayer indices in similar orbitals.", "rates": "A channel with a saddle has transition-state theory's rate, with no tunnelling. One without is a rough ceiling, as no path was calculated: the equilibrium constant, times the rate at which its products would rejoin at every collision of hard spheres 5 Å across. That ceiling and kT/h cap every channel. A barrier to rejoining, a change of spin or the need to line up can make the real rate lower by powers of ten. Each is then slowed to 100 Pa of N2 by Lindemann and Hinshelwood's formula, with strong collisions and harmonic states. They're forward rates alone, and an error of 10 kJ/mol changes one 8-fold at 300 °C. The shared entropies' error can be tenfold too, and isn't in the spread."}, "check_against_measurements": "On 36 measured main-group bond enthalpies (nearly all to H, halogens or alkyls, and none of them to Ga or In), ωB97M-V is off by a mean of 10 kJ/mol (3.1%), and passes the marks that were set beforehand. Those had too few cases like this molecule's fastest channel to check it. Against 5 measured rates of silanes' and aluminium alkyls' eliminations at high pressure, the rates were off by a mean factor of 18.1 in ωB97M-V, 19.8 in PBE0-D3(BJ) and 86.0 in r²SCAN-D4. As free-energy barriers, in ωB97M-V, 8 differences between them of over 0.2 eV (0.68 on average) were 29% off, and 100% had the right sign. So ωB97M-V missed our pass mark (tenfold, with differences under 50% off and 85% right in sign). No transition metal's rate was checked, nor the slowing at low pressure.", "searched": {"starts_of_the_molecule": 24, "channels_ranked_by_the_learned_potential": 3, "saddles_sought": 1, "saddles_that_it_found": 0}, "doubts": ["The total lacks N2H4 → NHNH + H2, which has no rate but may be faster."], "channels": [{"reaction": "N2H4 → 2 NH2", "how": "a covalent bond breaks", "products_less_the_molecule": {"enthalpy_at_298_K_kJ_per_mol": {"ωB97M-V": 278.0, "PBE0-D3(BJ)": 271.3, "r²SCAN-D4": 245.4, "ωB97M(2)": 279.1, "CCSD(T)": 266.5}, "agreement": "They agree on its sign, and span 34 kJ/mol, or 12% of ωB97M-V's.", "the_same_in_plane_waves": {"rev-vdW-DF2": 286.4, "r²SCAN+rVV10": 248.3, "optB88-vdW": 272.8, "RPBE": 250.0}, "PBE0-D3(BJ)_entropy_at_298_K_and_1_bar_J_per_mol_K": 153}, "ceiling_on_the_forward_rate_at_300_°C": {"log10_per_s_in_100_Pa_of_N2": {"ωB97M-V": -11.6, "PBE0-D3(BJ)": -11.1, "r²SCAN-D4": -9.0, "ωB97M(2)": -11.7, "CCSD(T)": -10.7}, "in_ωB97M-V": {"at_high_pressure": {"log10_per_s": -7.4, "Arrhenius_energy_kJ_per_mol": 279, "log10_of_the_prefactor_per_s": 18.0}, "log10_of_the_share_of_10_Pa_of_this_reactant_that_this_step_alone_would_split_at_equilibrium": -6.9}}}, {"reaction": "N2H4 → NH2NH + H", "how": "a covalent bond breaks", "products_less_the_molecule": {"enthalpy_at_298_K_kJ_per_mol": {"ωB97M-V": 339.6, "PBE0-D3(BJ)": 324.6, "r²SCAN-D4": 318.8, "ωB97M(2)": 342.4, "CCSD(T)": 343.7}, "agreement": "They agree on its sign, and span 25 kJ/mol, or 7% of ωB97M-V's.", "the_same_in_plane_waves": {"rev-vdW-DF2": 330.3, "r²SCAN+rVV10": 318.8, "optB88-vdW": 326.0, "RPBE": 308.7}, "PBE0-D3(BJ)_entropy_at_298_K_and_1_bar_J_per_mol_K": 122}, "ceiling_on_the_forward_rate_at_300_°C": {"log10_per_s_in_100_Pa_of_N2": {"ωB97M-V": -16.8, "PBE0-D3(BJ)": -15.5, "r²SCAN-D4": -15.1, "ωB97M(2)": -17.0, "CCSD(T)": -17.1}, "in_ωB97M-V": {"at_high_pressure": {"log10_per_s": -13.9, "Arrhenius_energy_kJ_per_mol": 342, "log10_of_the_prefactor_per_s": 17.2}, "log10_of_the_share_of_10_Pa_of_this_reactant_that_this_step_alone_would_split_at_equilibrium": -10.2}}}, {"reaction": "N2H4 → NHNH + H2", "how": "an elimination", "products_less_the_molecule": {"enthalpy_at_298_K_kJ_per_mol": {"ωB97M-V": 112.2, "PBE0-D3(BJ)": 127.4, "r²SCAN-D4": 114.7, "ωB97M(2)": 109.1, "CCSD(T)": 101.0}, "agreement": "They agree on its sign, and span 26 kJ/mol, or 24% of ωB97M-V's.", "the_same_in_plane_waves": {"rev-vdW-DF2": 98.2, "r²SCAN+rVV10": 115.5, "optB88-vdW": 92.4, "RPBE": 87.5}, "PBE0-D3(BJ)_entropy_at_298_K_and_1_bar_J_per_mol_K": 112}, "saddle": "In 48 tries the learned potential found no saddle that joins these, which doesn't show that there is none. It has no rate."}], "these_channels_together": {"conditions": "10 Pa of the vapour in 100 Pa of N2. In ωB97M-V at 300 °C the fastest is N2H4 → 2 NH2, which has only a ceiling. It's for single molecules, with no oligomer counted.", "fastest_of_them_at_300_°C": "the same in every method", "log10_of_the_ceiling_on_the_forward_rate_per_s": {"100 °C": {"ωB97M-V": -24.6, "PBE0-D3(BJ)": -23.8, "r²SCAN-D4": -20.5, "ωB97M(2)": -24.8, "CCSD(T)": -23.2}, "200 °C": {"ωB97M-V": -16.7, "PBE0-D3(BJ)": -16.1, "r²SCAN-D4": -13.5, "ωB97M(2)": -16.8, "CCSD(T)": -15.6}, "300 °C": {"ωB97M-V": -11.6, "PBE0-D3(BJ)": -11.1, "r²SCAN-D4": -9.0, "ωB97M(2)": -11.7, "CCSD(T)": -10.7}, "400 °C": {"ωB97M-V": -8.0, "PBE0-D3(BJ)": -7.6, "r²SCAN-D4": -5.9, "ωB97M(2)": -8.1, "CCSD(T)": -7.3}}, "spread_across_methods_in_powers_of_ten": {"100 °C": 4.3, "200 °C": 3.3, "300 °C": 2.7, "400 °C": 2.2}, "°C_at_which_the_ceiling_on_the_forward_rate_reaches_0.01_per_s": {"ωB97M-V": 695, "PBE0-D3(BJ)": 675, "r²SCAN-D4": 595, "ωB97M(2)": 695, "CCSD(T)": 660}, "°C_at_which_N2H4 → 2 NH2_alone_would_split_1%_of_10_Pa_of_its_reactant_at_equilibrium": {"ωB97M-V": 655, "PBE0-D3(BJ)": 630, "r²SCAN-D4": 545, "ωB97M(2)": 660, "CCSD(T)": 615}}, "species": [{"species": "N2H4", "spin_in_ωB97M-V": "singlet", "in_PBE0-D3(BJ)": {"bond_lengths_Å": {"N–H": [1.01], "N–N": [1.42]}, "dipole_moment_D": 1.91, "highest_filled_level_eV": -7.24, "orbital_gap_eV": 6.95, "zero_point_energy_kJ_per_mol": 141.3, "entropy_at_298_K_J_per_mol_K": 236, "atoms_Å": "N 0.000 0.000 0.000; H 0.095 -0.933 0.374; H -0.463 -0.065 -0.899; N 1.292 0.572 -0.093; H 1.203 1.573 0.016; H 1.736 0.390 -0.986"}}, {"species": "NH2", "spin_in_ωB97M-V": "doublet", "in_PBE0-D3(BJ)": {"bond_lengths_Å": {"N–H": [1.03]}, "atoms_Å": "N 0.000 0.000 0.000; H 0.646 0.150 -0.782; H -0.129 -1.017 0.002"}}, {"species": "H", "spin_in_ωB97M-V": "doublet"}, {"species": "NH2NH", "spin_in_ωB97M-V": "doublet", "in_PBE0-D3(BJ)": {"bond_lengths_Å": {"N–H": [1.01, 1.02], "N–N": [1.34]}, "atoms_Å": "N 0.000 0.000 0.000; H -0.178 0.555 0.837; N -0.941 0.343 -0.885; H -0.998 -0.268 -1.683; H -1.825 0.726 -0.579"}}, {"species": "H2", "spin_in_ωB97M-V": "singlet", "in_PBE0-D3(BJ)": {"bond_lengths_Å": {"H–H": [0.74]}, "atoms_Å": "H 0.000 0.000 0.000; H -0.017 0.678 -0.309"}}, {"species": "NHNH", "spin_in_ωB97M-V": "singlet", "in_PBE0-D3(BJ)": {"bond_lengths_Å": {"N–H": [1.03], "N–N": [1.23]}, "atoms_Å": "N 0.000 0.000 0.000; H -0.015 0.690 0.767; N -0.950 0.260 -0.736; H -0.935 -0.430 -1.502"}}], "relaxed_again_in_plane_waves": {"method": "From the same search, relaxed in rev-vdW-DF2 with the spin held, and with vibrations by finite differences. Its entropy is harmonic, at 1 bar, with softer modes raised to 50 cm⁻¹.", "species": [{"species": "N2H4", "in_rev-vdW-DF2": {"spin": "singlet", "entropy_at_298_K_J_per_mol_K": 231, "wavenumbers_cm⁻¹_(imaginary_as_negative)": "424 764 956 1088 1258 1289 1621 1633 3332 3342 3439 3446"}}]}, "run_times": ["search over shapes, conformers and spins, with the learned potential OrbMol-v2, 5 runs (2 to 6 atoms): 10 to 17 s each on 4 vCPUs (AMD EPYC, Intel Xeon).", "rev-vdW-DF2 relaxations and vibrations in plane waves, in the DFT code (6 atoms): 160 s on 8 vCPUs (AMD EPYC).", "single points in four functionals in plane waves, in the DFT code, 7 runs (1 to 6 atoms): 43 to 71 s each on 8 vCPUs (AMD EPYC).", "PBE0-D3(BJ) relaxations and vibrations, in the DFT code, 6 runs (1 to 6 atoms): 3 to 20 s each on 4 vCPUs (AMD EPYC).", "single points in four functionals, with PBE0's charges and bond orders, in the DFT code, 6 runs (1 to 6 atoms): 4 to 15 s each on 4 vCPUs (AMD EPYC).", "survey of the ways to fall apart, with the learned potential OrbMol-v2 (6 atoms): 20 s on 4 vCPUs (AMD EPYC).", "CCSD(T) in a triple-zeta basis, and MP2 in a quadruple-zeta one, in the DFT code, 6 runs (1 to 6 atoms): 2 to 7 s each on 4 vCPUs (AMD EPYC).", "search for a saddle point, with the learned potential OrbMol-v2 (6 atoms): 100 s on 4 vCPUs (AMD EPYC)."]}